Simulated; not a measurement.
{"formula": "CaPdAs", "space_group": "Pnma", "property": "electric field gradients and quadrupole couplings", "method": {"name": "r²SCAN", "program": "dft", "known_error": "In our tests on 74 crystals, 83 quadrupole couplings of various elements lay typically 10% from the measured ones, and within 25% four times in five, though small ones can be far off."}, "notes": ["The gradients are for atoms at rest. Vzz is the tensor's principal value of largest size. A coupling is the size of eQVzz/h, for the isotope's tabulated quadrupole moment Q (Stone, IAEA, INDC(NDS)-0833, 2021).", "The remaining notes are on the crystal's structure and ground state.", "A crystal with this formula and space group has been made, but this one began from another, predicted structure, and needn't have the same arrangement of atoms."], "caution": "Some of these results are doubtful; see the notes after them.", "structure": {"cell": {"a": 7.133, "b": 4.348, "c": 7.617}, "sites": [["Ca", "4c", 0.0037, 0.25, 0.1996], ["Pd", "4c", 0.1782, 0.25, 0.5765], ["As", "4c", 0.2941, 0.25, 0.9019]], "relaxed_in": "r²SCAN", "starting_structure": "a calculated one from the Alexandria database"}, "values": {"sites": {"Ca": {"Vzz_1e21_V_per_m2": 0.52, "asymmetry": 0.04, "isotope": "43Ca", "quadrupole_coupling_size_MHz": 0.509, "highest_NQR_line_MHz": 0.109}, "Pd": {"Vzz_1e21_V_per_m2": null}, "As": {"Vzz_1e21_V_per_m2": 7.13, "asymmetry": 0.35, "Vzz_axis": "at 67° to its shortest bond (to Pd)", "isotope": "75As", "quadrupole_coupling_size_MHz": 53.6, "highest_NQR_line_MHz": 27.3}}}, "ground_state": {"method": "r²SCAN", "program": "dft", "energy_above_hull_meV_per_atom": 13, "magnetic_order": "none"}, "notes_on_the_results": {"notes": ["In 10²¹ V/m², Vzz comes out as +4.31 (asymmetry 0.32) at Pd. That isn't given as a value, since it's what is left of large parts that cancel, on which our codes have disagreed.", "By Löwdin's projections, As's p orbital along the axis of Vzz holds 1.24 electrons, and the two across it 1.34 each on average. These counts move charge from anions to cations, so they compare only between sites with like neighbours, and to about 0.03 electron. In our tests an imbalance of under 0.2 electron followed the gradient poorly.", "At Ca, a coarser mesh of k-points may change the gradient by up to a quarter, or by 0.04 × 10²¹ V/m² where it is small.", "The remaining notes are on the crystal's structure and ground state.", "The crystal lies 13 meV per atom above another structure of this formula, one built by analogy with a form of BaPdAs, in space group P-6m2."]}, "run_times": {"this_property": ["r²SCAN single point with electric field gradients, 2 runs (12 atoms): 17 s (400 k-points) and 21 s (792 k-points) on 16 vCPUs (Intel Xeon).", "r²SCAN single point (12 atoms, 400 k-points): 26 s on 16 vCPUs (Intel Xeon).", "Together these used 17 vCPU-minutes."]}}